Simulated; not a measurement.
{"formula": "C8H14N4S", "space_group": "P-1", "property": "Bader charges", "method": {"name": "r²SCAN+rVV10, with Bader's analysis of the density", "program": "our DFT code", "known_error": "In our tests on over 100 crystals, our DFT code's and VASP's mean charges of an element differed by 0.01 e in the median, and by about 0.3 e at most, in perchlorates, where our DFT code's match a calculation with all the electrons."}, "notes": ["Sites are numbered by element in the order of the structure's list, and are given only where an element's atoms differ by 0.05 e or more.", "A Bader charge is not an oxidation state: in a salt it's usually smaller, and in an alloy it also counts how the atoms share the space.", "Our own script averages the atoms' charges, and gives any maximum of the density on a bond between two like atoms of a non-metal or metalloid to those atoms.", "The remaining notes are on the crystal's structure and ground state.", "In a crystal of molecules, the gap in r²SCAN+rVV10 was typically 35 to 45% narrower than by G₀W₀ in our tests."], "structure": {"cell": {"a": 7.826, "b": 8.036, "c": 9.101, "alpha": 110.23, "beta": 102.81, "gamma": 106.92}, "sites": [["C", "2i", 0.0587, 0.261, 0.0534], ["C", "2i", 0.1048, 0.6941, 0.4568], ["C", "2i", 0.1157, 0.7908, 0.3443], ["C", "2i", 0.1958, 1.0063, 0.4219], ["C", "2i", 0.2637, 0.3576, 0.0839], ["C", "2i", 0.2579, 0.8544, 0.0729], ["C", "2i", 0.3956, 0.408, 0.2576], ["C", "2i", 0.3954, 0.5084, 0.7234], ["H", "2i", 0.0272, 0.7426, 0.5372], ["H", "2i", 0.0387, 0.5374, 0.3848], ["H", "2i", 0.1392, 0.0608, 0.3362], ["H", "2i", 0.1669, 0.0614, 0.5371], ["H", "2i", 0.2504, 0.7385, 0.5412], ["H", "2i", 0.3012, 0.2651, 0.987], ["H", "2i", 0.285, 0.4891, 0.0658], ["H", "2i", 0.3036, 0.943, 0.8878], ["H", "2i", 0.3514, 0.0624, 0.4569], ["H", "2i", 0.3012, 0.4609, 0.5956], ["H", "2i", 0.3649, 0.279, 0.2801], ["H", "2i", 0.3658, 0.5124, 0.3519], ["H", "2i", 0.3602, 0.6156, 0.8091], ["H", "2i", 0.3643, 0.3841, 0.7523], ["N", "2i", 0.0147, 0.8102, 0.8546], ["N", "2i", 0.0544, 0.6767, 0.1866], ["N", "2i", 0.0843, 0.768, 0.0834], ["N", "2i", 0.2081, 0.8798, 0.9339], ["S", "2i", 0.4765, 0.9054, 0.2002]], "relaxed_in": "r²SCAN+rVV10", "starting_structure": "a measured one from the Crystallography Open Database"}, "values": {"mean_charges_e": {"C": 0.31, "H": 0.07, "N": -0.85, "S": -0.06}, "charges_of_unlike_sites_e": {"C1": 1.08, "C2": -0.04, "C3": 0.7, "C4": -0.06, "C5": 0.04, "C6": 0.68, "C7": 0.05, "C8": -0.01, "H1": 0.05, "H2": 0.06, "H3": 0.07, "H4": 0.03, "H5": 0.06, "H6": 0.04, "H7": 0.07, "H8": 0.5, "H9": 0.09, "H10": 0.0, "H11": 0.01, "H12": 0.0, "H13": 0.01, "H14": 0.01, "N1": -0.76, "N2": -0.8, "N3": -0.95, "N4": -0.88}, "mean_basin_volumes_Å3": {"C": 8.5, "H": 6.3, "N": 12.9, "S": 30.5}}, "ground_state": {"method": "r²SCAN+rVV10", "program": "our DFT code", "energy_above_hull_meV_per_atom": 195, "magnetic_order": "none"}, "notes_on_the_results": {"notes": ["The remaining notes are on the crystal's structure and ground state.", "Its volume ends 10% smaller than in the measured structure from which it began. The calculation leaves out thermal and zero-point expansion."]}, "run_times": {"this_property": ["Our DFT code, r²SCAN+rVV10 single point with Bader charges (54 atoms, 80 k-points): 29 s on 16 vCPUs (AMD EPYC)."]}}